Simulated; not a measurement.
{"title": "A matched pair for the selective deposition of HfO₂: Hf(NMe₂)₄, with no inhibitor, on TiC(100) and on HfO₂", "precursor": "Hf(NMe₂)₄ [tetrakis(dimethylamido)hafnium]", "series": ["Selective deposition: Hf(NMe₂)₄ [tetrakis(dimethylamido)hafnium], with no inhibitor, on two surfaces. The first is each member in turn, and the second is amorphous HfO₂ with 6.7 OH per nm²"], "method": "Plane-wave PAW DFT, on periodic slabs. Learned potentials quenched any glass and proposed the poses and paths, and r²SCAN+rVV10 refined the lowest, so it gives the structures, bond lengths and charges. The other functionals' energies are single points on those structures, with hybrids only where the slab has a gap. A lower pose or path may exist, and only a few sorts of first reaction were searched.", "known_errors": "Such calculations failed our test of whether they predict a measured selectivity. A kinetic rule, which we fixed beforehand, turned their energies into a call of growth on one surface, on the other, or with no selectivity. It was right for 22 of 50 published cases (44%), where always saying “no selectivity” is right for 25. Of the 25 selective cases it got 6 and had 3 backwards, and it called 9 of the other 25 selective. Where all the functionals agreed it was right for 19 of 38. On 24 further cases it got 11, as does that same guess. This tests the slabs, the energies and that rule together, and says nothing of any one energy's accuracy. The simpler comparisons of rates that are given here weren't tested themselves, and neither they nor the methods' agreement should be read as a forecast of whether or where a film grows. Each surface is one small, ideal patch, which is taken to stay as it is. A rate is that of the most reactive site that was found, however scarce, so a face with few such sites can seem as reactive as one with many. Steps, grain boundaries, dirt, later reactions, the precursor's decomposition in the gas and the growth of nuclei are left out, so a ratio of first steps' rates isn't a film's selectivity. This method's transition states missed our check against measurements: r²SCAN+rVV10 put 18 of 19, mostly of small molecules on silicon and metals, lower against the gas than experiments do, and was off by 0.38 eV on average (76% of their mean size, or 3.7 decades in a rate at 250 °C), and rev-vdW-DF2 by 0.30 eV (59%). A second check judged r²SCAN+rVV10's mean errors by pass marks that we fixed beforehand. Its measurements are mostly of small molecules, and its desorptions mostly of weakly bound ones, near 200 K. The 55 free-energy barriers to desorption from metals were 22% off, mostly too high, which passes, but is no better than guessing one value for all (rev-vdW-DF2 was 30% off, mostly too low, and misses). Without Au and Ag r²SCAN+rVV10's error is 32%, which would miss. The 31 on bare oxides and graphite were 18% off, which passes (rev-vdW-DF2 was 29% off, and misses). The 20 prefactors of desorption were 1.5 decades off, mostly too high, which only just passes, but is no better than guessing one value for all. The 16 free-energy barriers to a first reaction on metals were 26% off, mostly too low, which misses (rev-vdW-DF2 was 26% off, mostly too low, and misses). The 14 free-energy barriers to a layer's decomposition on metals were 51% off, mostly too high, which misses, and is no better than guessing one value for all (rev-vdW-DF2 was 50% off, and misses). The worst was four times too high, in a perfect layer that left its fragments no free site, and 3 more layers gave no value. The 10 chances that a precursor reacts at a collision were 4.2 decades off, too high in 8, which misses, and is no better than guessing one value for all (rev-vdW-DF2 was 4.0 decades off, too high in 8, and misses). About half of those references are our estimates from the dose that saturates a face, whereas the calculation is for its best site. The 12 chances that H₂ or CH₄ reacts at a collision with a metal were 1.6 decades off, too high in 12, which passes (rev-vdW-DF2 was 1.0 decades off, too high in 10, and passes). The 43 full layers' densities were 27% off, which misses. On metals the outcome was right for 42 of 43 molecules that react on heating, and 18 of 27 that leave whole, which misses. Another 5 of its slowest cases hadn't ended. No rate was checked for a precursor of Mo, Ru or Hf, on a native oxide, or for any precursor on a layer.", "definitions": "Energies are electronic ones, in eV, with no zero-point term. A binding energy, a top and a reaction energy count from the surface and the molecule apart, and are negative where they lie lower. A reaction's top is its highest saddle, or what stands in for one, and its products may lie higher still. Its barrier is that top above the whole molecule's bound state, as it's given. No barrier was searched between that state and the gas or a path's start, so the desorption barrier is taken as the binding's size. A reaction's values are those of the site where its path was followed, and its product may lie lower at another. A table of the fastest reaction's rates takes each method's own fastest at each temperature. A star marks what is bound to the surface, and ·H a molecule or ligand that has taken up a hydrogen.", "rates": {"about": "Rates are by transition-state theory, from each named method's energies on r²SCAN+rVV10's structures, with a value for each temperature. The spread is the range of the methods' logarithms. rev-vdW-DF2 and optB88-vdW are close kin, so their agreement shows little. Gases are ideal, with their translation, rigid rotation, symmetry number and spin. Calculated vibrations are r²SCAN+rVV10's harmonic ones, of the whole molecule and of the surface's light atoms that it engages. A small imaginary one counts as real, and any under 50 cm⁻¹ is raised to that. Estimated vibrations come from a rule of ours, which turns a gas's rigid motions into soft vibrations and is fitted to calculated ones, so their prefactors are only typical ones. On 919 calculated states, most of them outside that fit, it misses the free energy's thermal part by 12% on average (about 13-fold in a rate at 280 °C), and by far more with bulky ligands, so it's shifted to match a like calculated state where there is one. Every site is taken to cover 0.2 nm², to match the calculated one, to ignore its neighbours and to trap each molecule that strikes it while it's empty. Desorption follows from that by detailed balance. “At once” marks a constant over kT/h, about 10¹³ s⁻¹, where this theory fails and no spread is given. A reaction's rate is how fast an unreacted site is converted for good, if that were its only reaction. A product can fall back until its by-product leaves, or until a further step uses it up, which is assumed to take a second. Only the time that a site spends unreacted is counted, so a rate can exceed that step's. The rate includes the wait for a molecule, so it can't exceed the collisions, and methods that all reach that limit may still differ on the barrier. Tunnelling, other conformers and a weakly bound molecule's free gliding are left out, so the spread isn't the whole error. These are single steps on an ideal face, and not rates of growth.", "celsius": [150, 250, 350], "pressures_Pa": {"precursor": 10}}, "surfaces": {"TiC(100)": {"is": "bare TiC(100)", "work_function_eV": {"r²SCAN+rVV10": 4.5}}, "HfO₂": {"is": "amorphous HfO₂ with 6.7 OH per nm²", "note": "This is one patch of 1.2 nm² of one glass, whose sites differ from each other and from other patches'.", "slab's_band_edges_from_the_vacuum_eV": {"r²SCAN+rVV10": {"highest_filled": -5.69, "lowest_empty": -1.4}, "HSE06-D3(BJ)": {"highest_filled": -6.39, "lowest_empty": -1.07}}}}, "precursor_on_the_clean_surfaces": {"TiC(100)": {"cell": "1.21 nm², 104 atoms before the gas, 3×3 k-points and 510 eV", "whole_molecule": {"held_by": "1 bond between its Hf and the face's C and 3 bonds between its N and the face's Ti", "shortest_distances_Å": {"its Hf to the face's C": 2.42, "its N to the face's Ti": 2.28}, "its_most_stretched_bond": "Hf–N, by 8%", "bader_charge_of_the_bound_molecule_e": -0.11, "binding_energy_eV": {"r²SCAN+rVV10": -2.66, "rev-vdW-DF2": -2.31, "optB88-vdW": -2.54, "spread": "0.35 eV (13%)"}, "vibrations": "calculated", "desorption": {"log10_rate_constant_per_second": {"r²SCAN+rVV10": [-6.4, -0.6, 3.3], "rev-vdW-DF2": [-2.3, 2.7, 6.0], "optB88-vdW": [-5.1, 0.4, 4.2], "spread": [4.1, 3.3, 2.7]}}}, "fastest_reaction_by_r²SCAN+rVV10_at_250_C": {"equation": "Hf(NMe₂)₄ → Hf(NMe₂)₃* + NMe₂*", "doubts": ["Some of these results are doubtful; see the notes after them."], "sort": "scission of its Hf–NMe₂ bond", "lengths_at_its_top_Å": {"Hf–N, parting": 3.39}, "bader_charge_of_the_gas's_atoms_at_its_end_e": -0.02, "barrier_eV": {"r²SCAN+rVV10": 1.18, "rev-vdW-DF2": 1.04, "optB88-vdW": 1.08, "spread": "0.14 eV (12%)"}, "reaction_energy_eV": {"r²SCAN+rVV10": -2.32, "rev-vdW-DF2": -2.02, "optB88-vdW": -2.15, "spread": "0.30 eV (13%)"}, "vibrations": "calculated", "notes_on_the_results": {"doubts": ["By r²SCAN+rVV10 at 250 °C its product mostly falls back, so its rate rests on the assumed further step, and would be higher if that is quicker.", "On its path the molecule comes near its periodic image, so the values include that contact.", "Its reaction energy is that of a lower form of the product, to which no way was calculated."]}}, "log10_rate_of_the_fastest_reaction_per_site_per_second": {"r²SCAN+rVV10": [-4.0, -3.2, -2.7], "rev-vdW-DF2": [-3.4, -2.8, -4.3], "optB88-vdW": [-4.6, -3.7, -3.4], "spread": [1.2, 0.9, 1.6]}, "other_reactions": [{"equation": "Hf(NMe₂)₄ → C₈H₂₃HfN₄* + H*, by C–H scission", "r²SCAN+rVV10": {"reaction_energy_eV": -1.94}, "notes_on_the_results": {"doubts": ["At 250 °C its product mostly falls back."]}}]}, "HfO₂": {"cell": "1.19 nm², 105 atoms before the gas, 1×1 k-points and 540 eV", "doubts": ["Some of these results are doubtful; see the notes after them."], "whole_molecule": {"held_by": "1 bond between its Hf and the face's O, 1 bond between its N and the face's Hf and 1 hydrogen bond between its N and the face's H", "shortest_distances_Å": {"its Hf to the face's O": 2.13, "its N to the face's Hf": 2.33, "its N to the face's H": 1.88}, "its_most_stretched_bond": "Hf–N, by 11%", "bader_charge_of_the_bound_molecule_e": 0.07, "binding_energy_eV": {"r²SCAN+rVV10": -2.19, "rev-vdW-DF2": -1.83, "optB88-vdW": -2.14, "HSE06-D3(BJ)": -2.18, "ωB97M-V": -2.24, "spread": "0.41 eV (19%)"}, "vibrations": "calculated", "desorption": {"log10_rate_constant_per_second": {"r²SCAN+rVV10": [-2.5, 2.2, 5.5], "rev-vdW-DF2": [1.7, 5.7, 8.3], "optB88-vdW": [-1.9, 2.7, 5.9], "HSE06-D3(BJ)": [-2.4, 2.3, 5.5], "ωB97M-V": [-3.2, 1.7, 5.0], "spread": [4.9, 4.0, 3.3]}}}, "fastest_reaction_by_r²SCAN+rVV10_at_250_C": {"equation": "O–H* + Hf(NMe₂)₄ → O–Hf(NMe₂)₃* + HNMe₂", "doubts": ["Some of these results are doubtful; see the notes after them."], "sort": "exchange of its NMe₂ with the face's O–H", "lengths_at_its_top_Å": {"O–H, parting": 1.1, "H–N, forming": 1.5, "Hf–O, forming": 2.56}, "barrier_eV": {"r²SCAN+rVV10": 0.13, "rev-vdW-DF2": 0.16, "optB88-vdW": 0.12, "HSE06-D3(BJ)": 0.13, "ωB97M-V": 0.11, "spread": "0.05 eV (38%)"}, "desorption_barrier_of_the_by_product_eV": {"r²SCAN+rVV10": 1.08, "rev-vdW-DF2": 0.94, "optB88-vdW": 1.08, "HSE06-D3(BJ)": 0.92, "ωB97M-V": 1.17, "spread": "0.25 eV (23%)"}, "vibrations": "calculated and estimated", "notes_on_the_results": {"doubts": ["Another proposed path, which might be lower, came to nothing in DFT."]}}, "log10_rate_of_the_fastest_reaction_per_site_per_second": {"r²SCAN+rVV10": [4.1, 4.1, 4.0], "rev-vdW-DF2": [4.1, 4.1, 3.9], "optB88-vdW": [4.1, 4.1, 4.0], "HSE06-D3(BJ)": [4.1, 4.1, 4.0], "ωB97M-V": [4.1, 4.1, 4.0], "spread": [0.0, 0.0, 0.1]}, "other_reactions": [{"equation": "Hf(NMe₂)₄ → HfC₈H₂₄N₄(H)*, with what it took from the face in brackets", "no_result": "DFT followed it, but its top, its product or its rate was unsound, so its values are left out. As calculated it wasn't clearly faster than those that are given, though it might be."}, {"equation": "Hf(NMe₂)₄ → Hf(NMe₂)₃* + NMe₂*", "no_result": "DFT followed it, but its top, its product or its rate was unsound, so its values are left out. As calculated it wasn't clearly faster than those that are given, though it might be."}], "notes_on_the_results": {"doubts": ["The face has rearranged under the bound molecule, in that 1 of its Hf–O bonds parted. The binding includes that, and no barrier to it was searched for."]}}}, "comparison": {"about": "These are calculated steps on ideal slabs, and no forecast of whether or where a film grows, even where the methods agree. A rule that we built on such steps called 22 of 50 published cases of selective deposition rightly (44%), where always saying “no selectivity” gets 25. What follows comes from the same states as the rates above. The precursor's uptake is how often an empty site gains it for at least a second. Where the bound molecule stays that long, every collision is assumed to count, less any that a calculated saddle before that state turns back. Otherwise it's the collisions times the chance of its likeliest reaction that leaves its central atom there. It has a range where a product can fall back or carry that atom off, or where the whole molecule, if it ignored its neighbours, would fill most sites but leaves within a second, as the further step that uses that state up takes a second or no time. Where r²SCAN+rVV10 has a by-product leave within that second, its calculated exit is the further step, and gives no range.", "log10_of_the_precursor's_uptake_on_TiC(100)_over_that_on_HfO₂": {"r²SCAN+rVV10": [0.0, 0.0, "-5.9 to 0.0"], "rev-vdW-DF2": [0.0, "-5.4 to 0.0", "-8.2 to 0.1"], "optB88-vdW": [0.0, "-4.1 to 0.0", "-7.2 to 0.0"], "spread": [0.0, 5.4, 2.3]}, "at_250_C": "By r²SCAN+rVV10, on TiC(100) the precursor binds by 2.7 eV and stays, and is assumed to be taken up at every collision, which is an upper limit, as any barrier on its way in is left out. On HfO₂ the precursor is taken up by reacting (O–H* + Hf(NMe₂)₄ → O–Hf(NMe₂)₃* + HNMe₂), at about 10^4 s⁻¹. Its calculated uptake is within tenfold on the two by r²SCAN+rVV10, but left undecided between the two by rev-vdW-DF2 and optB88-vdW. It's over 1 s⁻¹ on both by r²SCAN+rVV10."}, "run_times": {"about": "Measured hours of all the calculations that this pair draws on, most of which other records share. A card is a GPU.", "programs": ["dft", "dft", "PET-MAD-S 1.6.0", "dft-python", "simple-dftd3 1.7"], "r²SCAN+rVV10": {"core_hours": 1075.13}, "rev-vdW-DF2": {"core_hours": 43.14}, "optB88-vdW": {"core_hours": 60.91}, "HSE06-D3(BJ)": {"core_hours": 3.02, "card_hours": 0.06}, "ωB97M-V": {"core_hours": 8.68, "card_hours": 0.14}, "searches, and other runs": {"core_hours": 163.48, "card_hours": 0.11}}}